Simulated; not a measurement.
{"formula": "LaAlO3", "space_group": "Cmcm", "property": "point defect", "of": {"defect": "interstitial Al"}, "method": {"name": "HSE06 supercell at one k-point, with the atoms held where r²SCAN left them after a search in PBEsol, and corrected for its size", "program": "VASP 6.6.1, with our DFT code for the band gap and the permittivities, and pydefect 0.10.1 for the correction"}, "notes": ["Charges from +3 to +1 were calculated, in a supercell of 90 atoms whose images lie 10.2 Å apart. There, at one mean-value k-point, away from Γ, VASP relaxed eight defect structures with PBEsol, and then, with r²SCAN, the best at each charge that the defect held. A relaxation stops, often at its first step in the second functional, once it is predicted to gain under 4 meV more in the first or 8 meV in the second, and that gain is counted. One that runs out of steps may have up to 50 meV left. The size correction (after Kumagai and Oba) uses a static permittivity of 10.8 to 15.0 by axis.", "Only its likeliest places were calculated, so a lower one may have been missed. Only the nearest neighbours are listed, so longer bonds may be left out.", "The remaining notes are on the crystal's structure and ground state.", "The gap in r²SCAN is typically 20 to 30% too narrow, by our tests."], "caution": "Some of these results are doubtful; see the notes after them.", "structure": {"cell": {"a": 12.304, "b": 7.095, "c": 10.177}, "sites": [["La", "4a", 0, 0, 0], ["La", "8e", 0.3292, 0, 0], ["Al", "4c", 0, 0.406, 0.25], ["Al", "8g", 0.1289, 0.7944, 0.25], ["O", "4c", 0, 0.9042, 0.25], ["O", "8f", 0, 0.3118, 0.0911], ["O", "8g", 0.1191, 0.5458, 0.25], ["O", "16h", 0.1773, 0.1565, 0.5936]], "relaxed_in": "r²SCAN", "starting_structure": "a calculated one from the Alexandria database"}, "values": {"host_band_gap_eV": 6.08, "stable_charges": null, "transition_levels": [{"charges": "+3/+1", "above_valence_band_eV": 4.39, "below_conduction_band_eV": 1.69}, {"charges": "+1/0", "above_valence_band_eV": null, "below_conduction_band_eV": null}]}, "ground_state": {"method": "r²SCAN", "program": "our DFT code", "energy_above_hull_meV_per_atom": 50, "magnetic_order": "none"}, "notes_on_the_results": {"notes": ["VASP then ran HSE06 on three of the defect's structures and on the perfect cell, with the atoms held. Those are the states that were stable in r²SCAN or might become so, and the hybrid hasn't tested any other charge. The valence-band top is the perfect cell's highest level, moved by r²SCAN's step from its k-point to the true top, and the gap of 6.1 eV is HSE06's by our DFT code.", "The study in r²SCAN has these doubts. No charge more negative than +1 was calculated. The defect may rearrange again to take more carriers, so which of those are stable isn't known. The hybrid ran only on its structures, so a level beside a charge of 0 isn't settled here either.", "As the Fermi level rises through the gap, the defect's charge seems to go from +3 to +1, then 0. (+3/+1) lies 4.39 eV above the valence-band top and 1.69 eV below the conduction-band bottom. It takes more than one electron at once (negative U), and there the charge +2 lies 0.22 eV higher. (+1/0) isn't settled: at a charge of 0, its electron might trap itself in so polar a crystal, and no distortion that would trap it was calculated. It isn't known whether the defect can turn negative.", "Counting from the valence-band top, the study from r²SCAN's energies, in the same gap, has (+3/+1) at 4.37 eV; (+1/0) not settled. Not all of that study's levels are settled.", "At a charge of +3, it has 4 O at 1.74 to 1.77 Å. At a charge of +1, it has 3 O at 1.90 Å.", "Much of the conduction-band bottom lies on La, whose 4f levels r²SCAN misplaces, so the defect's levels are less sure than usual.", "HSE06 often makes so wide a gap too narrow, by a few tenths of an eV or, in the widest, by over 2 eV, so levels may lie further from one edge or both than is given, and one just inside the true gap may be missed.", "The remaining notes are on the crystal's structure and ground state.", "The crystal lies 50 meV per atom above another structure of this formula, a measured one (COD 1521190) in space group R-3c."], "on_the_method": {"known_error": "This sort of defect wasn't checked systematically, but donors' levels deeper than 0.1 eV were 0.3 eV from measured ones on average, and anion vacancies' 0.5 eV."}}, "run_times": {"this_property": ["Our DFT code, r²SCAN single point (30 atoms, 24 k-points): 14 s on 4 vCPUs (AMD EPYC).", "Our DFT code, HSE06 single point with band energies (30 atoms, 18 k-points, bands at 1 k-point): 3.4 min on 16 vCPUs (AMD EPYC).", "Our DFT code, r²SCAN single point with band energies (30 atoms, 48 k-points, bands at 4 k-points): 19 s on 4 vCPUs (AMD EPYC).", "Our DFT code, r²SCAN DFPT Γ-point phonons, permittivity and Born charges with their ground state (30 atoms, 24 k-points, further k-points of its own for the field's response): 66 s on 16 vCPUs (AMD EPYC).", "pydefect, finite-size charge corrections, 14 runs: 2 to 3 s each on 4 vCPUs, summing to 37 s.", "Its runs, timed or not, include those on the perfect crystal, and the semilocal search for the defect's structures."]}}